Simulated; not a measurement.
{"formula": "CsCuInCl6", "space_group": "C2", "property": "relaxed structure and formation energy", "method": {"name": "r²SCAN+U+rVV10 (U = 3 eV on Cu)", "program": "dft", "known_error": "On oxides, oxysalts and halides of mono- and divalent Cu in our tests, each left out of the fit of its elements' energies, it missed measured formation enthalpies by 0.02 eV per atom on average. Its competing phases and elements may have used any of our builds. Put on one zero, their energies agreed within 0.13 meV per atom in nine of ten, but about one magnetic run in fifty ended in another state."}, "notes": ["A learned potential took the relaxation's first steps, and DFT finished it. No distortion of lower symmetry was looked for, except any that an order of spins or orbitals brings, so the crystal may be unstable against one.", "The hull is built from a list of measured and predicted phases of these elements, in the same method. Most of those were relaxed by a learned potential and then loosely by DFT, which in a few left the potential's cell as it was.", "The energies of the metals with a U, and of O₂, F₂ and Cl₂, each have a shift that is fitted to measured formation enthalpies.", "A label such as Cl1 counts that element's sites, in the structure's order.", "The formation energy is relative to bcc Cs, Cu's fitted energy, fcc In and Cl₂'s fitted energy.", "Our list of phases has no other structure of this formula, so none was compared.", "In our tests on five chlorides and bromides, the gap in r²SCAN with a U was up to 1.5 eV too narrow.", "r²SCAN+U+rVV10 can choose the wrong magnetic order, or give one to a crystal that really has none."], "caution": "Some of these results are doubtful; see the notes after them.", "structure": {"cell": {"a": 6.701, "b": 10.629, "c": 7.786, "beta": 94.84}, "sites": [["Cs", "2a", 0, 0, 0], ["Cu", "2b", 0, 0.7, 0.5], ["In", "2b", 0, 0.3547, 0.5], ["Cl", "4c", 0.1296, 0.5444, 0.681], ["Cl", "4c", 0.1805, 0.2165, 0.7123], ["Cl", "4c", 0.1812, 0.8505, 0.6608]], "relaxed_in": "r²SCAN+U+rVV10 (U = 3 eV on Cu)", "before_relaxation": {"source": "a calculated one from the Alexandria database", "space_group": "C2", "cell": {"a": 7.088, "b": 10.798, "c": 7.776, "beta": 96.58}, "sites": [["Cs", "2a", 0, 0, 0], ["Cu", "2b", 0, 0.7068, 0.5], ["In", "2b", 0, 0.3603, 0.5], ["Cl", "4c", 0.1112, 0.5529, 0.6891], ["Cl", "4c", 0.1717, 0.2298, 0.7251], ["Cl", "4c", 0.1869, 0.8544, 0.6528]]}}, "values": {"formation_energy_eV_per_atom": -1.374, "energy_above_hull_meV_per_atom": 51, "band_gap_eV": 1.59, "gap_is_direct": false, "least_direct_gap_eV": 1.73, "density_g_per_cm3": 3.15, "volume_Å3_per_atom": 30.7, "magnetic_order": "ferromagnetic", "kind_of_order_is_decided_in_this_method": false, "net_moment_μB_per_formula_unit": 1.0, "dimensions_of_bonding": 3, "is_polar": true, "nearest_neighbours_Å": {"Cu–Cl": 2.3, "In–Cl": 2.45, "Cs–Cl": 3.39}, "neighbours": {"Cs": "8 Cl (4 at 3.39, 2 at 3.50 and 2 at 4.23 Å) [4 more Cl at 4.95 to 5.09 Å]", "Cu": "6 Cl (2 at 2.30, 2 at 2.31 and 2 at 2.82 Å) [CuCl₆ octahedron, uneven bonds, angles 83 to 98°]", "In": "6 Cl (2 at 2.45 and 4 at 2.57 Å) [InCl₆ octahedron, angles 77 to 106°]", "Cl1": "1 Cu at 2.30 Å, 1 In at 2.57 Å (Cu–Cl–In 98°) and 1 Cs at 3.39 Å", "Cl2": "1 In at 2.45 Å, 1 Cu at 2.82 Å (In–Cl–Cu 90°) and 2 Cs at 3.50 and 4.23 Å", "Cl3": "1 Cu at 2.31 Å, 1 In at 2.57 Å (Cu–Cl–In 100°) and 1 Cs at 3.39 Å"}, "shortest_distances_of_other_pairs_Å": {"Cu–In": 3.67}, "lowest_mixture_of_other_formulas": [{"formula": "Cs3In2Cl9", "space_group": "R-3c", "share_of_atoms": 0.518, "formation_energy_eV_per_atom": -1.87, "structure_is_from": "the Materials Project"}, {"formula": "CuCl2", "space_group": "C2/m", "share_of_atoms": 0.333, "formation_energy_eV_per_atom": -0.754, "structure_is_from": "the Materials Project"}, {"formula": "InCl3", "space_group": "C2/m", "share_of_atoms": 0.148, "formation_energy_eV_per_atom": -1.377, "structure_is_by_analogy": true}], "energy_above_that_mixture_meV_per_atom": 51}, "notes_on_the_results": {"notes": ["Another state ties with parallel spins, which are shown by convention.", "The lowest orders that were compared lie within 1 meV per magnetic atom of each other, so in this method the crystal would order only below about 10 K, if at all, unless other pairs of spins couple more strongly.", "Through its 6 Cl, Cu shares edges with 3 In. Through its 6 Cl, In shares edges with 3 Cu. That count leaves out Cs.", "The magnetic order is undecided, since the lowest states are too close to rank with confidence.", "Occupations of the d shells' natural orbitals, out of 1 for each spin, with U = 3 eV on Cu: Cu, majority 1.00 × 3, 0.99 × 2 and minority 1.00 × 3, 0.99, 0.44.", "The electrons with a U may settle in several states, and this is the lowest that a search found in this cell.", "The band gap runs from the top of the valence bands at Γ in the majority spin to the bottom of the conduction bands at a point near k = (0, 0.75, 0.5) in the other. The least direct gap within one spin lies at a point near k = (0.12, 0.59, 0.43). Here k is in the reciprocal axes of the conventional cell."]}, "run_times": {"relaxation_and_ground_state": ["The learned potential PET-MAD, first guess at the structure, which DFT may not use (9 atoms): 9 s on 4 vCPUs (AMD EPYC).", "r²SCAN+U+rVV10 single point, 9 runs (9 atoms): from 11 s (45 k-points, light settings) to 34 s (45 k-points, spin-polarised) on 4 vCPUs (Intel Xeon), summing to 3.1 min.", "r²SCAN+U+rVV10 single point, 8 runs (spin-polarised): from 6 s (18 atoms, 24 k-points, light settings) to 45 s (9 atoms, 196 k-points) on 16 vCPUs, summing to 2.7 min.", "r²SCAN+U+rVV10 search for the lowest filling of the orbitals, 2 runs (9 atoms, 12 k-points, spin-polarised, light settings): 32 to 41 s each on 4 vCPUs (Intel Xeon).", "r²SCAN+U+rVV10 relaxation (9 atoms, 45 k-points, spin-polarised, 6 steps): 22 s on 16 vCPUs (Intel Xeon).", "r²SCAN+U+rVV10 single point with band energies, 3 runs (9 atoms, 196 k-points, spin-polarised): from 15 s (bands at 85 k-points) to 37 s (bands at 34 k-points) on 16 vCPUs, summing to 73 s.", "Together these used 86 vCPU-minutes."]}}